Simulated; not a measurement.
{"formula": "Y5SnSe5", "space_group": "C2/m", "property": "orbital make-up of the electronic states", "method": {"name": "r²SCAN+rVV10, with Löwdin's projections of the states", "program": "our DFT code", "known_error": "In our tests on 61 crystals, our DFT code and VASP agreed within 0.05 eV on a centre and 1 point on a share nine times in ten, but another choice of orbitals often changes a share by 10 to 60% of itself, and typically moves a centre by 0.1 eV, or by 0.3 for an early metal's d and 0.7 for a metal's p."}, "notes": ["Our DFT code projects the states on free atoms' orbitals, made orthogonal by Löwdin's method, and our own script averages over energy, so counts and shares are approximate.", "A shell's centre is the mean energy of the middle 80% of its filled states, over all its element's atoms, and its marks are the means around their 10% and 90% points. Its count includes its share of the bonds, so a formally empty shell has one too.", "Energies are from the Fermi level, and states are counted down to −17 eV. A shell may have gaps between its marks, so its centre is a mean and needn't be a level. Weight in a distant band can pull a mark far out, and the centre too.", "Densities of states are of both spins, and are converged to about 5%, except beside narrow peaks and in dips. Those at the Fermi level are averaged over about 0.1 eV, so beside a steep edge they take in its tail.", "The rest of the states lies in shells that aren't named, such as most elements' outer s, or in no orbital, as between the atoms. Most metals' empty p shells aren't projected on, so their neighbours' counts and shares take in part of that weight.", "The d shell of Y is wide enough to take in part of the neighbours' states, so its weight in the filled states and at the Fermi level can be too high.", "These states are calculated without spin–orbit coupling, which would split Se 4p and Sn 5p."], "values": {"filled_shells": {"Y 4d": {"electrons_per_atom": 1.9, "centre_eV": null, "lower_mark_eV": null, "upper_mark_eV": -1.0}, "Sn 5s": {"electrons_per_atom": 1.3, "centre_eV": -7.81, "lower_mark_eV": -8.1, "upper_mark_eV": -6.1}, "Sn 5p": {"electrons_per_atom": 3.2, "centre_eV": -1.97, "lower_mark_eV": -4.3, "upper_mark_eV": -1.3}, "Se 4p": {"electrons_per_atom": 4.7, "centre_eV": -4.11, "lower_mark_eV": -5.2, "upper_mark_eV": -2.8}}, "states_at_the_fermi_level_per_eV_per_atom": 0.2, "mean_states_per_eV_per_atom_in_ranges_from_the_fermi_level": {"−1.5 to 0 eV": 0.15, "−0.3 to 0 eV": 0.18, "0 to 0.3 eV": 0.24, "0 to 1.5 eV": 0.42}, "shares_at_the_fermi_level_percent": {"Y 4d": 83, "Se 4p": 8, "Sn 5p": 4, "the rest": 4}, "states_at_the_fermi_level_per_eV_per_atom_of_its_element": {"Y 4d": 0.36, "Sn 5s": 0.001, "Sn 5p": 0.096, "Se 4p": 0.036}}, "structure": {"cell": {"a": 13.015, "b": 5.829, "c": 8.25, "beta": 108.36}, "sites": [["Y", "2a", 0, 0, 0], ["Y", "4i", 0.3329, 0, 0.6595], ["Y", "4i", 0.3358, 0, 0.1769], ["Sn", "2b", 0, 0.5, 0], ["Se", "2d", 0, 0.5, 0.5], ["Se", "4i", 0.1671, 0, 0.3349], ["Se", "4i", 0.1709, 0, 0.8378]], "relaxed_in": "r²SCAN+rVV10", "starting_structure": "a calculated one from the Alexandria database"}, "ground_state": {"method": "r²SCAN+rVV10", "program": "our DFT code", "energy_above_hull_meV_per_atom": 11, "magnetic_order": "none"}, "notes_on_the_results": {"notes": ["Part of Y 4d lies far down, among the s bands, which pull its lower mark down to −10.0 eV, and can pull its centre too, which comes out at −3.69 eV, so neither is given as a value.", "Within 1.5 eV of the Fermi level the density of states, per eV and atom and averaged over about 0.1 eV, is highest (0.72) at the upper end of that range. Within 1.5 eV of the Fermi level it is lowest (0.007) at −0.85 eV."]}, "run_times": {"this_property": ["Our DFT code, r²SCAN+rVV10 single point with density of states (11 atoms, 245 k-points, 1,521-point k-mesh for the density of states): 69 s on 16 vCPUs (AMD EPYC)."]}}